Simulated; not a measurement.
{"formula": "Y2NiAuAl6", "space_group": "P4mm", "property": "optical response and colour of a metal", "method": {"name": "r²SCAN", "program": "dft", "known_error": "In our tests on 21 metals, its reflectance near 633 nm missed the measured one by 4 percentage points in the median, but by 19 to 28 in copper, TiN and AuAl₂, and in an earlier test by 38 in VN."}, "notes": ["The spectrum is that of independent particles, without local fields or spin–orbit coupling. The free electrons' damping isn't calculated, but taken as 0.1 eV. The transitions between bands are smeared by 0.1 eV, and their lifetimes, which would smooth peaks and dips, are left out.", "A reflectance is a flat surface's at normal incidence, and the colour is that of its mirror reflection in daylight. They and ε are means over polarisations. The film is free-standing and has that mean ε, and the sunlight is AM1.5G. The sphere is far smaller than the wavelength, and a value for a range is a mean over photon energy.", "The lowest plasmon is taken as the first energy at which ε₁ rises through zero with an ε₂ under 2, or under 5 if that zero is sharp. The strongest peak of energy loss can lie far higher. Over 8 eV ε₁ often grazes zero, so the plasmon can be many eV wide, and another zero could have counted. Its energy hasn't been tested against measurement."], "values": {"unscreened_plasma_energy_of_free_electrons_eV": 4.65, "least_unscreened_plasma_energy_over_polarisations_eV": 4.15, "polarisation_of_plasmon_and_onset": "across c", "lowest_plasmon_eV": 14.45, "interband_onset_eV": null, "reflectance_percent": {"450 nm": 55, "550 nm": 57, "633 nm": 57, "650 nm": 58}, "permittivity_at_633_nm": {"ε1": -1.5, "ε2": 24}, "interband_ε2": {"0.5 eV": 35, "0.75 eV": 53, "1 eV": 24, "1.25 eV": 23, "1.5 eV": 27, "2 eV": 23, "3 eV": 16, "5 eV": 7.5}, "plasmonic_quality_−ε1/ε2_at_633_nm": 0.07, "colour_CIELAB": {"L*": 80, "a*": -1, "b*": 2, "C*": 2}, "sunlight_absorbed_by_an_opaque_piece_percent": 40, "daylight_through_a_10_nm_film_percent": 20, "width_of_hyperbolic_range_eV": 0.0, "absorption_of_a_small_sphere_in_water_um2_per_um3": {"400 to 700 nm": 14, "700 to 1350 nm": 5.2}, "mean_interband_ε2_from_800_to_2500_nm": 32}, "structure": {"cell": {"a": 4.168, "c": 10.694}, "sites": [["Y", "1a", 0, 0, 0], ["Y", "1b", 0.5, 0.5, 0.4802], ["Ni", "1a", 0, 0, 0.3495], ["Au", "1b", 0.5, 0.5, 0.8594], ["Al", "1a", 0, 0, 0.5638], ["Al", "1b", 0.5, 0.5, 0.0883], ["Al", "2c", 0.5, 0, 0.2458], ["Al", "2c", 0.5, 0, 0.7241]], "relaxed_in": "r²SCAN", "starting_structure": "a calculated one, made by putting other elements into a structure from the Materials Project or the Crystallography Open Database and relaxing it with the learned potential PET-OMat"}, "ground_state": {"method": "r²SCAN", "program": "dft", "energy_above_hull_meV_per_atom": 31, "magnetic_order": "none"}, "notes_on_the_results": {"notes": ["The free electrons' plasma energy is 4.65 eV (4.9 across c and 4.2 along c). The plasmon is given for light polarised across c, where the crystal conducts best. That polarisation's ε₁ first rises through zero at 1.09 eV, but with an ε₂ of 22 that is too damped to count as a plasmon. The lowest zero that is sharp, or has little loss, is the plasmon at 14.45 eV.", "Up to 8 eV, the mean ε₂ of the transitions between bands has local peaks of 54 at 0.7 eV and 28 at 1.6 eV. For light polarised across c, the ε₂ of the transitions between bands is already over 1 at 0.3 eV, the lowest energy that is looked at, so no onset is given. A clear window, in which it stays under 1 just above the plasmon, is looked for only where the plasmon lies under 5 eV.", "At 633 nm, by axis, ε is −2.4 + 26i across c and 0.19 + 19i along c. Depending on the polarisation, it reflects 59% across c and 53% along c, a contrast of 6 points.", "The absorption of a small sphere of it in water has no strong, clear peak between 0.5 and 5 eV, but rises to 64 μm² per μm³ by 5 eV. The sphere's plasmon needs ε₁ near −3.5 and a small ε₂.", "From 1.09 eV to 1.77 eV, ε₁ is negative for one polarisation and positive for another, and that is the widest of several such stretches. But to count as hyperbolic it has to be larger in size than ε₂ in both, and no such range is 0.05 eV wide. Within that stretch it comes nearest at 1.28 eV, where ε is 7.2 + 26i across c and −5.7 + 20i along c."]}, "run_times": {"this_property": ["r²SCAN single point with independent-particle optics (10 atoms, 324 k-points, 162-point k-mesh for the optics, 110 bands, k·p interpolation between the k-points): 75 s on 4 vCPUs (AMD EPYC)."]}}